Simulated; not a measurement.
{"formula": "Na2W2O7", "space_group": "Cmc2_1", "property": "band gap under pressure", "method": {"name": "r²SCAN, from cells of slightly less and more volume with the shape and atoms relaxed, at 0 K", "program": "dft", "known_error": "In our tests of r²SCAN on nine mostly stiff crystals without moments, the gap's dE/d ln V was on average 1.0 eV from the measured one and its dE/dP 7 meV per GPa, though a soft crystal's error per GPa can be many times that."}, "notes": ["The slopes leave out spin–orbit coupling, which can change them.", "The remaining notes are on the crystal's structure and ground state.", "A real form can lie above another if it is made at high pressure or temperature. DFT can also misrank two forms, as r²SCAN puts rutile above anatase, and hcp Co above bcc.", "The gap in r²SCAN is typically 20 to 30% too narrow, by our tests."], "caution": "Some of these results are doubtful; see the notes after them.", "values": {"gap_slope_with_pressure_meV_per_GPa": -9.3, "gap_slope_with_log_volume_eV": 0.69, "least_direct_gap_slope_with_log_volume_eV": 0.05, "hydrostatic_bulk_modulus_GPa": 74.5}, "structure": {"cell": {"a": 3.797, "b": 26.664, "c": 5.458}, "sites": [["Na", "4a", 0, 0.0505, 0], ["Na", "4a", 0, 0.2149, 0.4523], ["W", "4a", 0, 0.3405, 0.478], ["W", "4a", 0, 0.4447, 1.0033], ["O", "4a", 0, 0.0476, 0.526], ["O", "4a", 0, 0.147, 1.0024], ["O", "4a", 0, 0.29, 0.6891], ["O", "4a", 0, 0.3064, 0.206], ["O", "4a", 0, 0.3915, 0.809], ["O", "4a", 0, 0.4101, 0.3057], ["O", "4a", 0, 0.4911, 0.7428]], "relaxed_in": "r²SCAN", "starting_structure": "a calculated one from the Materials Project"}, "ground_state": {"method": "r²SCAN", "program": "dft", "energy_above_hull_meV_per_atom": 9, "band_gap_eV": 2.65, "band_gap_with_spin_orbit_eV": 2.59, "magnetic_order": "none"}, "notes_on_the_results": {"notes": ["With 2% less and more volume (steps of 0.02 in ln V), and the shape and atoms relaxed, the pressure changes by +1.56 and −1.42 GPa, which is a bulk modulus of 74.5 GPa. Each 1% of volume changes a by 0.06%, b by 0.56% and c by 0.38%.", "The r²SCAN gap changes by −13 meV when squeezed and by +15 meV when stretched, so dE/d ln V is 0.69 eV and dE/dP is −9.3 meV per GPa.", "The least direct gap changes by +3 meV when squeezed and by +5 meV when stretched, so its dE/d ln V is 0.05 eV and its dE/dP is −0.7 meV per GPa. The two sides differ, so that slope is rough.", "A slope of under 1 eV in the volume is within the method's error, so even its sign is unsure.", "The remaining notes are on the crystal's structure and ground state.", "The crystal lies 9 meV per atom above another structure of this formula, a measured one (COD 2106575) in space group Cmce."]}, "run_times": {"this_property": ["r²SCAN relaxation in a fixed cell, 6 runs (22 atoms, 160 k-points): from 33 s (7 steps) to 47 s (8 steps) on 16 vCPUs (AMD EPYC), summing to 4.0 min.", "r²SCAN single point with band energies, 3 runs (22 atoms, 48 k-points): from 10 s (bands at 34 k-points) to 12 s (bands at 35 k-points) on 16 vCPUs (AMD EPYC), summing to 32 s.", "Together these used 72 vCPU-minutes."]}}